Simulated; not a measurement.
{"material": "amorphous SiO₂/largely crystalline HfO₂ with an oxide layer of Ca, at 3.6×10¹⁴ cations/cm²", "family": "thinner and thicker dipole layers between amorphous silica and largely crystalline hafnia", "design": {"dopant": "Ca", "codopant": null, "share": 50, "cations": 4}, "added_cations_1e14_per_cm2": {"Ca": 3.63}, "method": "Learned potentials made this structure. NEP89 quenched the two films, and PET-MAD relaxed them, and then, with every mass set to 25 u, melted the middle of the stack at 5000 K, held it at 3200 K for 4.5 ps, cooled it to 1400 K in 9 ps and then to 100 K, and relaxed it. r²SCAN at 500 eV (PAW, Γ point, dipole correction) then relaxed it for up to 12 steps, towards 0.12 eV/Å. Atoms tagged 0 stayed where the potentials put them, and those tagged 2 moved as one body. The undoped stacks' and crystalline oxides' values were calculated beforehand in the DFT code, with the same PAW files. A threshold shift is the vacuum step of a blank, which is the same stack with a layer of HfO₂, less this stack's. The blank's layer has as many cations as this one. What HSE06 adds to the blank is taken from a blank with eight. No cell was tested for whether bonds still join the silica to the hafnia.", "check_against_measurements": "At this dose the method failed its check. With La, Al and Y, mean shifts from the blank were 0.165 V off, where predicting no shift gives 0.166, though the three came out in the measured order. From the stack with no layer, which wasn't the check's zero, they were 0.05 V off. The measured values were interpolated or scaled from other doses, and the other elements and quantities are unchecked at this one. No measured shift was compared for Ca.", "limits": "There is no silicon channel, gate metal or fixed charge, and the layer was put at the interface by hand. The potentials have no explicit long-range electrostatics. PET-MAD's energies favour large dipoles more than r²SCAN's do, so it probably exaggerates differences between layers. The slab's free faces can set its gap. The melt's height is fixed by an assumed volume for each oxide, which the added thickness mostly repeats.", "note": "This is one small glass. Its step scatters from glass to glass by 0.6 to 1.2 V, depending on the layer, so only the mean of many is a prediction. A state's shares are as the DFT code divides it among the atoms, and another division would give other shares.", "zero_of_the_shifts": "The blank only adds HfO₂ to HfO₂, which should shift nothing, yet its vacuum step lies 0.21 ± 0.05 V from that of the stack with no layer, for an unknown cause. So the zero of these shifts is unsure by about that much, and those from the blank were mostly more negative than the measured ones.", "threshold_shift_of_all_cells_V": {"mean": -0.455, "standard_error": 0.08, "cells": 128, "mean_from_the_stack_with_no_layer": -0.241}, "r2SCAN": {"vacuum_step_hafnia_less_silica_eV": -0.609, "slab_gap_eV": 3.942, "highest_filled_state_shares": {"O": 0.94, "Si": 0.04, "Hf": 0.0, "Ca": 0.01}, "lowest_empty_state_shares": {"O": 0.39, "Si": 0.0, "Hf": 0.6, "Ca": 0.0}, "threshold_shift_V": -1.866, "largest_force_left_eV_per_angstrom": 0.518, "dopants": {"Ca": {"effective_coordination_number": 3.93, "oxygen_bond_angstrom": 2.331, "share_of_its_oxygens_on_Si": 0.92, "share_of_its_oxygens_on_Hf": 0.38}}, "Si_O_Si_bridges": 37, "oxygens_on_one_Si": 22, "O_O_bonds": 0}, "structure_from_the_learned_potentials": {"cell_angstrom": [10.5, 10.5, 28.0], "elements": "O O O O O O Si Si Si O O O Si O Si Si Si Si O O O O O Si O O O Si O O Si O O O Si O O O Si O O Si O O O O O Si Si O Si O O O O O Si O O Si O Si O Si Si Si O O Si O O O O Hf Hf O Hf Hf O O Hf O O O Hf O O O O O O O Hf O Hf O O O O O Hf Hf O O O Hf Hf Hf O Hf O Hf O O O Hf O Hf O O O O O Hf O O O O O Hf O O Hf O Hf O O O Hf O O Hf Hf O Ca Ca O O O O Ca Ca", "tags": "11001100000011010001100001110101101101101100000100001011100001010101011112222112122221212122212121222122211211112112121221211112221211111111221211111111", "positions_angstrom": [[3.119, 4.895, 13.322], [3.125, 5.711, 10.869], [2.245, 6.961, 6.206], [9.739, 0.756, 5.419], [4.514, 10.381, 16.851], [6.312, 9.64, 10.797], [4.377, 3.445, 6.987], [8.325, 4.834, 6.767], [2.793, 5.748, 7.134], [3.972, 4.904, 6.355], [1.731, 2.239, 9.057], [9.006, 8.667, 5.747], [6.088, 7.611, 14.115], [4.171, 8.03, 10.493], [6.05, 4.673, 8.995], [9.196, 9.496, 13.505], [5.438, 9.182, 6.823], [8.047, 7.608, 6.544], [8.058, 1.578, 7.19], [1.988, 3.469, 11.34], [4.283, 6.733, 17.642], [2.16, 9.079, 7.956], [0.265, 2.458, 6.996], [9.608, 6.411, 8.778], [4.755, 3.789, 8.547], [7.234, 4.02, 10.027], [7.413, 0.118, 17.129], [6.645, 10.207, 12.293], [3.973, 8.956, 6.148], [8.427, 4.553, 12.29], [6.451, 1.424, 7.067], [9.687, 1.573, 18.13], [4.655, 3.661, 11.644], [10.213, 9.863, 7.626], [8.718, 4.435, 10.697], [9.912, 3.366, 10.282], [1.187, 9.284, 5.549], [5.558, 6.006, 9.705], [3.25, 4.402, 11.804], [9.506, 5.06, 7.88], [9.254, 5.927, 10.275], [1.944, 5.222, 14.378], [5.422, 9.258, 8.466], [1.712, 4.614, 7.606], [3.032, 2.526, 6.873], [6.487, 8.022, 6.417], [5.645, 2.652, 6.355], [4.039, 6.566, 9.885], [9.346, 2.083, 6.33], [3.34, 6.514, 8.446], [2.411, 8.58, 6.42], [6.914, 4.845, 7.614], [6.135, 1.216, 12.393], [8.411, 7.38, 8.153], [0.404, 9.413, 10.066], [0.51, 1.256, 11.211], [0.908, 2.613, 10.505], [0.404, 7.352, 8.549], [8.251, 6.157, 5.83], [1.647, 2.975, 7.628], [6.047, 0.08, 6.264], [5.964, 10.064, 17.574], [5.942, 1.275, 8.6], [10.012, 3.529, 14.783], [10.173, 9.781, 6.005], [4.887, 9.415, 9.989], [8.738, 3.546, 5.846], [3.773, 10.474, 10.469], [0.667, 8.96, 8.57], [8.181, 7.064, 18.152], [2.644, 9.314, 15.043], [6.438, 6.356, 13.083], [9.274, 9.439, 18.812], [2.066, 4.351, 21.049], [9.063, 4.345, 21.055], [0.314, 0.21, 20.757], [0.32, 6.935, 22.15], [9.034, 5.642, 17.043], [6.231, 8.461, 17.271], [7.318, 5.46, 20.77], [0.92, 8.428, 15.229], [7.318, 0.211, 20.764], [5.569, 5.791, 22.581], [0.299, 2.932, 20.566], [3.816, 1.682, 22.15], [10.461, 9.952, 16.553], [2.064, 0.542, 22.567], [9.762, 7.401, 16.135], [5.563, 2.979, 22.534], [6.991, 5.105, 17.062], [2.075, 8.235, 22.513], [3.834, 8.184, 20.562], [0.311, 1.683, 22.149], [2.621, 4.941, 15.822], [3.824, 6.937, 22.149], [8.961, 4.176, 18.719], [9.07, 8.232, 22.527], [0.429, 5.234, 17.418], [2.07, 5.795, 22.573], [2.058, 2.981, 22.516], [5.57, 9.596, 21.045], [0.458, 0.022, 18.409], [9.066, 0.537, 22.575], [3.819, 0.211, 20.755], [5.574, 8.233, 22.525], [6.934, 3.269, 18.254], [8.919, 1.317, 16.118], [5.569, 4.346, 21.058], [6.173, 9.082, 13.373], [3.732, 1.082, 18.776], [2.001, 7.657, 16.891], [8.528, 8.754, 17.047], [5.561, 0.536, 22.573], [7.562, 2.632, 16.486], [9.038, 4.872, 15.04], [7.314, 1.683, 22.157], [5.431, 10.172, 19.069], [9.065, 9.596, 21.048], [8.546, 9.962, 14.924], [9.073, 5.789, 22.579], [3.824, 2.932, 20.568], [1.303, 6.695, 14.245], [3.822, 5.459, 20.765], [0.404, 3.293, 18.312], [5.311, 2.113, 18.2], [9.157, 2.28, 14.242], [7.383, 7.334, 15.096], [9.057, 2.98, 22.533], [7.312, 2.93, 20.572], [2.068, 9.601, 21.042], [10.438, 2.927, 16.242], [0.316, 5.457, 20.764], [3.837, 8.469, 16.356], [2.132, 4.337, 18.939], [2.447, 5.772, 17.56], [9.091, 7.915, 13.076], [2.309, 9.886, 18.917], [0.31, 9.659, 13.559], [6.188, 6.45, 18.28], [5.632, 4.663, 19.021], [0.314, 8.182, 20.564], [7.322, 6.937, 22.156], [8.367, 6.228, 13.626], [7.324, 8.181, 20.567], [9.199, 0.324, 10.202], [6.476, 3.326, 12.913], [8.339, 10.258, 12.292], [4.704, 7.508, 14.881], [1.849, 1.761, 18.25], [0.787, 4.109, 13.997], [4.762, 1.905, 10.254], [1.813, 9.99, 11.713]]}, "structure_after_r2SCAN": {"cell_angstrom": [10.5, 10.5, 28.0], "elements": "O O O O O O Si Si Si O O O Si O Si Si Si Si O O O O O Si O O O Si O O Si O O O Si O O O Si O O Si O O O O O Si Si O Si O O O O O Si O O Si O Si O Si Si Si O O Si O O O O Hf Hf O Hf Hf O O Hf O O O Hf O O O O O O O Hf O Hf O O O O O Hf Hf O O O Hf Hf Hf O Hf O Hf O O O Hf O Hf O O O O O Hf O O O O O Hf O O Hf O Hf O O O Hf O O Hf Hf O Ca Ca O O O O Ca Ca", "tags": "11001100000011010001100001110101101101101100000100001011100001010101011112222112122221212122212121222122211211112112121221211112221211111111221211111111", "positions_angstrom": [[2.704, 4.91, 13.271], [3.252, 5.676, 10.894], [2.245, 6.961, 6.206], [9.739, 0.756, 5.419], [3.916, 9.896, 16.425], [6.162, 9.773, 10.723], [4.377, 3.445, 6.987], [8.325, 4.834, 6.767], [2.793, 5.748, 7.134], [3.972, 4.904, 6.355], [1.731, 2.239, 9.057], [9.006, 8.667, 5.747], [5.959, 7.466, 13.82], [4.105, 8.066, 10.451], [6.05, 4.673, 8.995], [9.068, 9.6, 13.348], [5.438, 9.182, 6.823], [8.047, 7.608, 6.544], [8.058, 1.578, 7.19], [1.958, 3.504, 11.258], [3.76, 6.308, 17.271], [2.16, 9.079, 7.956], [0.265, 2.458, 6.996], [9.608, 6.411, 8.778], [4.755, 3.789, 8.547], [7.22, 4.017, 10.018], [6.78, -0.254, 16.781], [6.525, 10.174, 12.24], [3.973, 8.956, 6.148], [8.502, 4.532, 12.293], [6.451, 1.424, 7.067], [9.03, 1.199, 17.795], [4.582, 3.574, 11.925], [10.213, 9.863, 7.626], [8.7, 4.42, 10.7], [9.874, 3.335, 10.23], [1.187, 9.284, 5.549], [5.584, 6.04, 9.658], [3.21, 4.373, 11.846], [9.506, 5.06, 7.88], [9.25, 5.915, 10.266], [1.367, 4.849, 14.154], [5.422, 9.258, 8.466], [1.712, 4.614, 7.606], [3.032, 2.526, 6.873], [6.487, 8.022, 6.417], [5.645, 2.652, 6.355], [4.066, 6.578, 9.875], [9.346, 2.083, 6.33], [3.34, 6.514, 8.446], [2.411, 8.58, 6.42], [6.914, 4.845, 7.614], [6.054, 1.162, 12.532], [8.411, 7.38, 8.153], [0.399, 9.427, 10.06], [0.495, 1.267, 11.196], [0.89, 2.617, 10.475], [0.404, 7.352, 8.549], [8.251, 6.157, 5.83], [1.647, 2.975, 7.628], [6.047, 0.08, 6.264], [5.334, 9.672, 17.234], [5.942, 1.275, 8.6], [9.541, 3.192, 14.502], [10.173, 9.781, 6.005], [4.764, 9.47, 9.928], [8.738, 3.546, 5.846], [3.678, 10.558, 10.392], [0.667, 8.96, 8.57], [7.626, 6.734, 17.851], [2.269, 8.601, 14.397], [6.606, 6.346, 12.821], [8.615, 9.096, 18.51], [1.416, 3.931, 20.72], [8.413, 3.925, 20.726], [-0.336, -0.21, 20.429], [-0.33, 6.514, 21.822], [8.476, 5.269, 16.836], [5.633, 8.066, 17.017], [6.667, 5.04, 20.442], [0.433, 8.08, 14.891], [6.667, -0.209, 20.436], [4.919, 5.371, 22.253], [-0.351, 2.511, 20.238], [3.166, 1.262, 21.822], [9.992, 9.396, 16.318], [1.414, 0.122, 22.239], [9.276, 6.946, 15.817], [4.913, 2.559, 22.206], [6.409, 4.781, 16.775], [1.424, 7.814, 22.185], [3.183, 7.764, 20.233], [-0.34, 1.263, 21.821], [1.968, 4.572, 15.639], [3.174, 6.516, 21.821], [8.312, 3.754, 18.401], [8.42, 7.812, 22.199], [-0.149, 4.901, 17.265], [1.42, 5.375, 22.245], [1.408, 2.561, 22.188], [4.92, 9.176, 20.717], [-0.18, -0.368, 18.126], [8.416, 0.116, 22.246], [3.169, -0.209, 20.427], [4.924, 7.813, 22.196], [6.245, 2.918, 17.895], [8.258, 1.069, 15.873], [4.919, 3.926, 20.729], [5.986, 8.982, 13.204], [3.083, 0.714, 18.495], [1.526, 7.288, 16.468], [7.991, 8.376, 16.678], [4.911, 0.116, 22.244], [6.807, 2.341, 16.01], [8.572, 4.507, 14.861], [6.663, 1.262, 21.828], [4.77, 9.819, 18.721], [8.415, 9.176, 20.719], [8.159, 9.904, 14.666], [8.422, 5.369, 22.25], [3.174, 2.512, 20.24], [0.403, 6.163, 13.968], [3.171, 5.038, 20.437], [-0.185, 2.915, 18.03], [4.636, 1.75, 17.816], [8.569, 2.04, 13.945], [7.12, 7.297, 14.972], [8.407, 2.56, 22.204], [6.662, 2.509, 20.243], [1.418, 9.18, 20.713], [9.876, 2.564, 15.971], [-0.334, 5.037, 20.436], [3.432, 7.962, 15.868], [1.559, 3.912, 18.637], [1.874, 5.442, 17.337], [9.18, 7.966, 13.191], [1.662, 9.503, 18.62], [0.128, 9.898, 13.526], [5.631, 6.118, 18.026], [5.009, 4.285, 18.694], [-0.336, 7.762, 20.236], [6.672, 6.516, 21.828], [8.455, 6.2, 13.615], [6.673, 7.761, 20.238], [9.227, 0.398, 10.096], [6.477, 3.098, 13.503], [8.215, 10.17, 12.075], [4.536, 7.142, 14.457], [1.204, 1.366, 17.942], [0.394, 3.585, 13.734], [4.96, 1.895, 10.446], [1.789, 10.016, 11.781]]}, "run_times": ["melt and quench of 2 cells with the learned potential PET-MAD, 64 runs (152 atoms): 1,801 to 5,402 s each on 4 vCPUs (AMD EPYC, Intel Xeon).", "r²SCAN relaxation, 128 runs (152 atoms): 85 to 883 s each on 16 vCPUs (AMD EPYC, Intel Xeon).", "HSE06 single point, 4 runs (152 atoms): 352 to 643 s each on 16 vCPUs (AMD EPYC, Intel Xeon)."]}